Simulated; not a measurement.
{"material": "amorphous SiO₂/largely crystalline HfO₂ with an oxide layer of Ra, at 3.6×10¹⁴ cations/cm²", "family": "thinner and thicker dipole layers between amorphous silica and largely crystalline hafnia", "design": {"dopant": "Ra", "codopant": null, "share": 50, "cations": 4}, "added_cations_1e14_per_cm2": {"Ra": 3.63}, "method": "Learned potentials made this structure. NEP89 quenched the two films, and PET-MAD relaxed them, and then, with every mass set to 25 u, melted the middle of the stack at 5000 K, held it at 3200 K for 4.5 ps, cooled it to 1400 K in 9 ps and then to 100 K, and relaxed it. r²SCAN at 500 eV (PAW, Γ point, dipole correction) then relaxed it for up to 12 steps, towards 0.12 eV/Å. Atoms tagged 0 stayed where the potentials put them, and those tagged 2 moved as one body. The undoped stacks' and crystalline oxides' values were calculated beforehand in the DFT code, with the same PAW files. A threshold shift is the vacuum step of a blank, which is the same stack with a layer of HfO₂, less this stack's. The blank's layer has as many cations as this one. What HSE06 adds to the blank is taken from a blank with eight. No cell was tested for whether bonds still join the silica to the hafnia.", "check_against_measurements": "At this dose the method failed its check. With La, Al and Y, mean shifts from the blank were 0.165 V off, where predicting no shift gives 0.166, though the three came out in the measured order. From the stack with no layer, which wasn't the check's zero, they were 0.05 V off. The measured values were interpolated or scaled from other doses, and the other elements and quantities are unchecked at this one. No measured shift was compared for Ra.", "limits": "There is no silicon channel, gate metal or fixed charge, and the layer was put at the interface by hand. The potentials have no explicit long-range electrostatics. PET-MAD's energies favour large dipoles more than r²SCAN's do, so it probably exaggerates differences between layers. The slab's free faces can set its gap. The melt's height is fixed by an assumed volume for each oxide, which the added thickness mostly repeats.", "note": "This is one small glass. Its step scatters from glass to glass by 0.6 to 1.2 V, depending on the layer, so only the mean of many is a prediction. A state's shares are as the DFT code divides it among the atoms, and another division would give other shares.", "zero_of_the_shifts": "The blank only adds HfO₂ to HfO₂, which should shift nothing, yet its vacuum step lies 0.21 ± 0.05 V from that of the stack with no layer, for an unknown cause. So the zero of these shifts is unsure by about that much, and those from the blank were mostly more negative than the measured ones.", "threshold_shift_of_all_cells_V": {"mean": -0.875, "standard_error": 0.082, "cells": 128, "mean_from_the_stack_with_no_layer": -0.662}, "r2SCAN": {"vacuum_step_hafnia_less_silica_eV": -1.046, "slab_gap_eV": 4.257, "highest_filled_state_shares": {"Si": 0.0, "O": 0.95, "Hf": 0.04, "Ra": 0.01}, "lowest_empty_state_shares": {"Si": 0.0, "O": 0.43, "Hf": 0.56, "Ra": 0.01}, "threshold_shift_V": -0.531, "largest_force_left_eV_per_angstrom": 0.115, "dopants": {"Ra": {"effective_coordination_number": 6.15, "oxygen_bond_angstrom": 2.78, "share_of_its_oxygens_on_Si": 0.52, "share_of_its_oxygens_on_Hf": 0.65}}, "Si_O_Si_bridges": 44, "oxygens_on_one_Si": 8, "O_O_bonds": 0}, "structure_from_the_learned_potentials": {"cell_angstrom": [10.5, 10.5, 28.0], "elements": "Si O O O O Si O Si O O O O O O O O Si O O O O Si Si O Si Si Si Si O O O O O O O O O Si O O O Si Si O O O Si O Si Si Si Si O O Si O O O O O O O Si Si O O Si Si O Si O O O O O O O Hf O O O O O O Hf Hf Hf Hf Hf Hf Hf O O Hf Hf Hf Hf Hf Hf Hf Hf Hf Hf O O O O O Hf O O O Hf O O Hf O O O O O O O O O O O O O Hf O O Hf O O O O O Hf O O O O O Ra Ra O Ra Ra O O O", "tags": "00000110011001011111111110001000100000011011111001110100100101001111111022111212111212111222212111111221221221112122111222122212221122221112211211111111", "positions_angstrom": [[9.438, 1.567, 7.21], [3.667, 6.087, 7.369], [10.252, 8.343, 5.589], [7.912, 2.169, 7.363], [0.241, 3.894, 8.491], [1.835, 6.186, 11.429], [4.867, 0.508, 14.179], [0.986, 3.529, 7.117], [6.335, 0.138, 7.124], [4.285, 8.973, 12.683], [5.721, 0.532, 11.574], [3.45, 8.221, 8.892], [4.907, 9.695, 5.232], [1.703, 2.256, 10.67], [9.073, 8.654, 8.089], [3.862, 6.252, 13.315], [4.215, 5.205, 12.06], [7.761, 2.225, 11.17], [3.245, 5.604, 10.851], [7.925, 10.275, 10.547], [5.597, 9.061, 15.919], [6.472, 5.966, 10.261], [6.018, 10.459, 15.237], [1.175, 5.466, 12.703], [10.31, 5.05, 9.512], [6.342, 1.71, 7.479], [2.511, 9.424, 8.302], [1.383, 8.343, 5.793], [9.709, 8.396, 10.556], [2.467, 2.821, 7.24], [5.47, 8.047, 7.173], [5.261, 2.635, 6.663], [8.098, 4.223, 12.818], [9.355, 0.16, 6.429], [1.267, 4.969, 6.443], [10.402, 2.577, 6.354], [9.43, 6.233, 8.829], [3.481, 10.419, 5.644], [10.253, 1.352, 8.604], [1.838, 10.399, 9.388], [0.93, 6.032, 10.117], [2.72, 5.62, 6.123], [4.587, 0.075, 12.611], [7.244, 4.562, 10.121], [6.173, 1.572, 9.149], [5.722, 5.704, 11.698], [2.53, 2.394, 12.139], [7.583, 8.795, 5.844], [6.082, 9.27, 6.309], [6.865, 1.033, 10.535], [3.184, 7.835, 13.19], [8.897, 7.656, 9.35], [2.229, 6.995, 5.359], [10.411, 0.455, 11.07], [9.071, 9.065, 6.5], [2.196, 9.582, 5.074], [1.678, 2.536, 13.483], [1.453, 8.596, 7.399], [3.56, 4.339, 5.456], [7.508, 7.238, 10.171], [3.37, 10.364, 7.284], [9.632, 4.229, 10.735], [4.518, 7.212, 8.181], [3.714, 2.834, 6.143], [7.306, 10.314, 14.281], [5.385, 6.294, 9.155], [9.307, 9.81, 11.315], [8.144, 3.789, 11.279], [2.148, 7.726, 11.905], [0.813, 1.073, 9.881], [3.262, 0.92, 12.229], [3.457, 1.497, 5.213], [0.256, 9.87, 20.9], [3.76, 2.097, 21.108], [9.289, 3.389, 19.318], [10.046, 0.635, 15.429], [5.753, 0.815, 18.884], [7.259, 0.624, 22.488], [3.941, 3.742, 17.138], [7.255, 9.87, 20.901], [2.002, 5.961, 18.983], [9.156, 7.602, 15.244], [7.025, 3.697, 17.256], [5.507, 7.031, 22.919], [7.087, 5.015, 18.723], [3.758, 0.623, 22.487], [8.999, 9.604, 14.928], [7.418, 10.124, 18.733], [1.991, 7.445, 17.578], [2.007, 8.462, 21.384], [9.008, 3.215, 21.404], [9.006, 4.589, 22.873], [2.009, 1.774, 22.924], [8.998, 7.422, 17.246], [5.508, 8.461, 21.384], [0.196, 9.684, 18.833], [0.284, 2.162, 18.64], [5.385, 2.39, 17.549], [5.282, 7.628, 17.336], [3.744, 4.867, 18.757], [3.81, 10.328, 18.72], [7.257, 5.881, 22.498], [3.757, 5.881, 22.498], [9.273, 0.703, 18.7], [9.007, 7.03, 22.919], [5.506, 9.835, 22.851], [5.656, 8.807, 18.987], [2.005, 4.589, 22.873], [5.509, 3.213, 21.405], [0.262, 3.469, 17.168], [5.36, 6.077, 18.906], [3.812, 1.103, 17.242], [0.257, 5.88, 22.497], [3.656, 6.379, 17.016], [3.756, 4.621, 20.919], [0.258, 0.624, 22.487], [8.94, 8.592, 19.226], [1.63, 0.613, 18.636], [7.101, 6.638, 17.167], [0.256, 4.622, 20.917], [5.507, 4.589, 22.872], [7.258, 4.623, 20.918], [0.331, 6.229, 17.058], [0.258, 2.099, 21.108], [9.01, 9.834, 22.852], [2.006, 7.03, 22.917], [9.342, 9.412, 12.883], [3.758, 7.345, 21.102], [0.256, 7.344, 21.1], [9.008, 8.46, 21.384], [8.934, 5.936, 18.783], [0.393, 8.748, 17.104], [2.009, 3.213, 21.404], [9.008, 1.773, 22.926], [7.257, 7.344, 21.101], [7.26, 2.099, 21.109], [5.433, 3.528, 19.3], [8.098, 9.346, 16.965], [0.204, 4.972, 18.723], [5.51, 1.774, 22.926], [2.009, 9.836, 22.852], [1.812, 3.388, 19.296], [6.426, 1.202, 16.218], [3.753, 9.869, 20.899], [8.56, 2.806, 15.214], [2.151, 0.255, 15.222], [3.493, 8.885, 17.42], [9.346, 6.559, 12.922], [2.195, 4.569, 15.072], [3.783, 3.614, 12.315], [1.877, 8.564, 19.304], [2.464, 8.173, 14.562]]}, "structure_after_r2SCAN": {"cell_angstrom": [10.5, 10.5, 28.0], "elements": "Si O O O O Si O Si O O O O O O O O Si O O O O Si Si O Si Si Si Si O O O O O O O O O Si O O O Si Si O O O Si O Si Si Si Si O O Si O O O O O O O Si Si O O Si Si O Si O O O O O O O Hf O O O O O O Hf Hf Hf Hf Hf Hf Hf O O Hf Hf Hf Hf Hf Hf Hf Hf Hf Hf O O O O O Hf O O O Hf O O Hf O O O O O O O O O O O O O Hf O O Hf O O O O O Hf O O O O O Ra Ra O Ra Ra O O O", "tags": "00000110011001011111111110001000100000011011111001110100100101001111111022111212111212111222212111111221221221112122111222122212221122221112211211111111", "positions_angstrom": [[9.438, 1.567, 7.21], [3.667, 6.087, 7.369], [10.252, 8.343, 5.589], [7.912, 2.169, 7.363], [0.241, 3.894, 8.491], [1.758, 6.288, 11.418], [4.861, 0.81, 13.982], [0.986, 3.529, 7.117], [6.335, 0.138, 7.124], [4.019, 9.148, 12.819], [5.714, 0.329, 11.442], [3.45, 8.221, 8.892], [4.907, 9.695, 5.232], [1.696, 2.372, 10.534], [9.073, 8.654, 8.089], [3.804, 6.396, 13.294], [4.178, 5.386, 12.011], [7.643, 2.241, 11.175], [3.228, 5.893, 10.83], [7.976, 10.348, 10.363], [5.662, 9.322, 15.548], [6.471, 6.003, 10.261], [6.05, 10.786, 15.004], [1.107, 5.481, 12.619], [10.291, 5.038, 9.517], [6.342, 1.71, 7.479], [2.511, 9.424, 8.302], [1.383, 8.343, 5.793], [9.755, 8.443, 10.491], [2.467, 2.821, 7.24], [5.47, 8.047, 7.173], [5.261, 2.635, 6.663], [7.956, 4.343, 12.707], [9.355, 0.16, 6.429], [1.267, 4.969, 6.443], [10.402, 2.577, 6.354], [9.43, 6.233, 8.829], [3.481, 10.419, 5.644], [10.253, 1.352, 8.604], [1.85, 10.42, 9.371], [0.911, 6.038, 10.083], [2.72, 5.62, 6.123], [4.517, 0.18, 12.506], [7.153, 4.567, 10.066], [6.125, 1.595, 9.125], [5.701, 5.848, 11.688], [2.551, 2.546, 11.984], [7.583, 8.795, 5.844], [6.082, 9.27, 6.309], [6.836, 1.018, 10.485], [3.021, 7.904, 13.269], [8.916, 7.659, 9.341], [2.229, 6.995, 5.359], [10.458, 0.512, 11.046], [9.071, 9.065, 6.5], [2.196, 9.582, 5.074], [1.714, 2.64, 13.324], [1.453, 8.596, 7.399], [3.56, 4.339, 5.456], [7.547, 7.246, 10.202], [3.37, 10.364, 7.284], [9.558, 4.204, 10.688], [4.518, 7.212, 8.181], [3.714, 2.834, 6.143], [7.356, 10.833, 14.058], [5.413, 6.326, 9.134], [9.321, 9.883, 11.186], [8.055, 3.804, 11.221], [1.954, 7.818, 12.009], [0.843, 1.123, 9.846], [3.301, 1.084, 11.984], [3.457, 1.497, 5.213], [0.208, 10.32, 20.544], [3.712, 2.546, 20.752], [9.204, 3.818, 18.984], [10.065, 0.918, 15.135], [5.664, 1.24, 18.666], [7.21, 1.074, 22.133], [3.917, 4.117, 16.855], [7.206, 10.32, 20.546], [1.979, 6.388, 18.524], [9.01, 7.896, 14.998], [6.968, 4.054, 16.928], [5.458, 7.481, 22.564], [7.076, 5.388, 18.376], [3.71, 1.072, 22.132], [8.959, 9.918, 14.718], [7.36, 10.59, 18.385], [1.983, 7.834, 17.005], [1.959, 8.911, 21.029], [8.959, 3.664, 21.048], [8.957, 5.038, 22.518], [1.96, 2.224, 22.568], [8.946, 7.785, 16.967], [5.459, 8.911, 21.028], [0.181, 10.06, 18.456], [0.199, 2.561, 18.334], [5.347, 2.768, 17.289], [5.284, 7.992, 17.04], [3.734, 5.323, 18.403], [3.747, 10.686, 18.37], [7.208, 6.33, 22.143], [3.708, 6.331, 22.143], [9.207, 1.106, 18.365], [8.958, 7.48, 22.564], [5.457, 10.285, 22.496], [5.594, 9.232, 18.656], [1.957, 5.038, 22.517], [5.46, 3.662, 21.049], [0.18, 3.841, 16.847], [5.365, 6.494, 18.631], [3.786, 1.475, 16.924], [0.208, 6.33, 22.142], [3.713, 6.736, 16.706], [3.707, 5.07, 20.564], [0.21, 1.074, 22.132], [8.903, 9.026, 18.896], [1.551, 1.032, 18.219], [7.07, 6.972, 16.87], [0.208, 5.072, 20.562], [5.458, 5.039, 22.517], [7.209, 5.072, 20.562], [0.26, 6.612, 16.706], [0.209, 2.549, 20.753], [8.962, 10.283, 22.497], [1.958, 7.48, 22.562], [9.227, 9.498, 12.73], [3.709, 7.794, 20.747], [0.208, 7.794, 20.745], [8.959, 8.909, 21.029], [8.912, 6.335, 18.495], [0.313, 9.144, 16.715], [1.961, 3.663, 21.049], [8.96, 2.223, 22.57], [7.208, 7.793, 20.746], [7.211, 2.548, 20.754], [5.405, 3.956, 18.982], [8.033, 9.709, 16.673], [0.19, 5.384, 18.363], [5.462, 2.223, 22.571], [1.96, 10.285, 22.497], [1.736, 3.814, 18.963], [6.417, 1.439, 16.105], [3.704, 10.319, 20.544], [8.51, 3.024, 14.95], [2.123, 0.521, 14.983], [3.487, 9.276, 17.021], [9.224, 6.695, 12.798], [2.098, 4.709, 14.935], [3.761, 3.788, 12.141], [1.862, 8.988, 18.901], [2.302, 8.102, 14.696]]}, "run_times": ["melt and quench of 2 cells with the learned potential PET-MAD, 64 runs (152 atoms): 1,861 to 4,522 s each on 4 vCPUs (AMD EPYC, Intel Xeon).", "r²SCAN relaxation, 128 runs (152 atoms): 225 to 1,373 s each on 16 vCPUs (AMD EPYC, Intel Xeon).", "HSE06 single point, 4 runs (152 atoms): 377 to 443 s each on 16 vCPUs (AMD EPYC)."]}